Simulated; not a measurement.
{"formula": "SiP", "space_group": "Cmc2_1", "property": "an insulator's quasiparticle gap, with spin–orbit coupling", "method": {"name": "G₀W₀ with spin–orbit coupling, starting from the crystal as relaxed in r²SCAN+rVV10", "program": "dft", "run_in": "G₀W₀ from r²SCAN", "as_run": ["G₀W₀ from r²SCAN, by the DFT code, on the structure that r²SCAN+rVV10 relaxed in the DFT code, with the screening's full dependence on frequency and without phonons."], "in_general": "One step of many-body perturbation theory corrects the band edges, usually r²SCAN's. With elements beyond Ni, each then moves as spin–orbit coupling moves it in r²SCAN. Excitons and phonons are left out. On 23 heavy-atom crystals it missed measured gaps by 0.2 eV on average and 0.9 at worst, mostly too wide. Beyond those, CsF's was 0.8 too narrow. Copper's filled d levels make gaps about 1 eV too narrow, probably partly because our basis is incomplete. The DFT code calculates the quasiparticle levels, and r²SCAN's with and without the coupling. Our own scripts extrapolate the first in plane waves and k-points, interpolate them onto the crystal's denser bands, and add the coupling's effect.", "caveats": ["No parameter was fitted to measurement, but r²SCAN is G₀W₀'s usual start here because it came nearest to measured gaps in tests, which may have included this crystal."]}, "caution": "Some of these results are doubtful; see the notes after them.", "structure": {"cell": {"a": 3.518, "b": 20.508, "c": 13.827}, "sites": [["Si", "4a", 0, 0.0599, 0], ["Si", "4a", 0, 0.1707, 0.0416], ["Si", "4a", 0, 0.2021, 0.6129], ["Si", "4a", 0, 0.205, 0.4438], ["Si", "4a", 0, 0.4326, 0.9288], ["Si", "4a", 0, 0.4356, 0.0981], ["P", "4a", 0, 0.0004, 0.6401], ["P", "4a", 0, 0.1138, 0.3521], ["P", "4a", 0, 0.2311, 0.9018], ["P", "4a", 0, 0.3106, 0.6423], ["P", "4a", 0, 0.3444, 0.1897], ["P", "4a", 0, 0.4589, 0.3993]], "relaxed_in": "r²SCAN+rVV10", "starting_structure": "a measured one from the Crystallography Open Database"}, "values": {"band_gap_by_G₀W₀_in_eV": 2.09, "least_direct_gap_by_G₀W₀_in_eV": 2.24, "excess_of_the_least_direct_gap_over_the_band_gap_by_G₀W₀_in_eV": 0.15}, "notes_on_the_results": {"notes": ["G₀W₀ from r²SCAN, by the DFT code, on the structure that r²SCAN+rVV10 relaxed in the DFT code, with the screening's full dependence on frequency and without phonons.", "Band gap by G₀W₀: 2.09 eV, indirect, from Γ to a point near k = (0.36, 0.93, 0). The least direct gap is 2.24 eV, at Γ. Here k is in the reciprocal axes of the conventional cell. No atom is heavy enough for spin–orbit coupling to matter, so it wasn't calculated.", "In r²SCAN without rVV10, G₀W₀'s two edge states lie 1.46 eV apart. With bare exact exchange in place of r²SCAN's exchange and correlation they would lie 6.6 eV apart, so screening takes back 4.6 eV. The quasiparticles' weights Z are 0.77 at the top and 0.79 at the bottom.", "Convergence: 20 k-points, with the screening and the empty bands cut off at 100 eV, give an unconverged 1.99 eV. Extrapolating the mesh, from 10 and 20 points, changes that by −0.01 eV. Extrapolating the basis, by runs with harder PAW files and cutoffs of up to 260 eV on a coarser mesh, and by a remainder that is fitted to higher cutoffs in small cells, changes it by +0.11 eV. An edge lies between the mesh's points, where the correction is interpolated. The numerical error is about ±0.06 eV, mostly from the basis."], "on_the_method": {"caveats": ["An edge lies between the mesh's points, where the correction is interpolated. The numerical error is about ±0.06 eV, mostly from the basis."], "uncertainty_of_the_calculation": {"band gap": "0.06 eV"}}}, "run_times": {"this_calculation": ["G₀W₀@r²SCAN quasiparticle energies with their ground state, 3 runs (24 atoms): from 6.8 min (10 k-points, 1,186 bands, 100 eV screening cutoff) to 20 min (20 k-points, 1,186 bands, 100 eV screening cutoff) on 16 vCPUs (AMD EPYC), summing to 37 min.", "G₀W₀@r²SCAN quasiparticle energies with their ground state, 2 runs (24 atoms, 3 k-points): 3.2 min (1,186 bands, 100 eV screening cutoff) and 12 min (1,272 bands, 105 eV screening cutoff) on 4 vCPUs (AMD EPYC).", "G₀W₀@r²SCAN quasiparticle energies with their ground state (24 atoms, 3 k-points, 4,802 bands, 260 eV screening cutoff): 16 min on 60 vCPUs (AMD EPYC).", "r²SCAN+rVV10 single point with band energies (24 atoms, 20 k-points, bands at 7 k-points): 22 s on 4 vCPUs (AMD EPYC).", "Together these used 27 vCPU-hours."]}}